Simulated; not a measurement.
{"formula": "Cu2AlBSe4", "space_group": "I-4", "property": "doping limits", "method": {"name": "r²SCAN supercells of the charged native defects, at one k-point, corrected for their size, and set against HSE06's band edges", "program": "VASP 6.6.1, with our DFT code for the band edges and the permittivity, and pydefect 0.10.1 for the correction", "known_error": "Where two crystals' limits differed by 0.75 eV or more, the one with the lower value had reached the higher measured carrier density in 26 of 26 p-type pairs, mostly against three oxides, and 36 of 47 n-type ones, and in wide gaps the limits can be too hopeful by 0.7 eV or more."}, "notes": ["A limit is the Fermi level at which the first of these native defects costs nothing, and says nothing of whether a dopant dissolves or is shallow.", "The remaining notes are on the crystal's structure and ground state.", "r²SCAN puts Cu's and Ag's filled d levels too high, so such a compound's gap is typically 0.6 to 1.1 eV too narrow, and can close."], "structure": {"cell": {"a": 5.424, "c": 10.442}, "sites": [["Cu", "2a", 0, 0, 0], ["Cu", "2c", 0, 0.5, 0.25], ["Al", "2b", 0, 0, 0.5], ["B", "2d", 0, 0.5, 0.75], ["Se", "8g", 0.222, 0.2754, 0.8645]], "relaxed_in": "r²SCAN", "starting_structure": "a calculated one from the Open Quantum Materials Database"}, "values": {"host_band_gap_eV": 2.64, "p_type_limit_above_valence_band_eV": -0.42, "n_type_limit_below_conduction_band_eV": 1.89, "growth_for_these_limits": "the best for each doping"}, "ground_state": {"method": "r²SCAN", "program": "our DFT code", "energy_above_hull_meV_per_atom": 35, "magnetic_order": "none"}, "notes_on_the_results": {"notes": ["The limits are from vacancies of Cu, Al, B and Se; the vacancy of a whole BSe₄ ion; interstitial Cu, Al, B and Se; the antisites Se on Cu, Se on Al, Se on B, Cu on Se, Al on Se, Al on Cu, B on Se, B on Cu and Cu on Al. Net charges are in brackets, with any spin. With its electrons paired, each is taken at its usual charges, or, if it has none, at growing charges of both signs, up to one that is too great for it, and beyond 4 only as far as its ions' full charges lead. Unpaired electrons are tried where one of those states has a level for them. A listed state needn't be the defect's stable one anywhere in the gap, and at a high charge may include carriers that the host traps beside it. No molecular ion was calculated as an interstitial. The supercell has 48 atoms, and its images lie 10.0 Å apart. There, at one mean-value k-point, away from Γ, VASP relaxed 84 defect structures with PBEsol, and then, with r²SCAN, each defect's best at each charge that it held. A relaxation stops, often at its first step in the second functional, once it is predicted to gain under 4 meV more in the first or 8 meV in the second, and that gain is counted. One that runs out of steps may have up to 50 meV left. The size correction (after Kumagai and Oba) uses a static permittivity of 9.5.", "Aligned by the mean electrostatic potential, HSE06's valence-band top lies 0.63 eV below r²SCAN's, and its conduction-band bottom 0.16 eV above r²SCAN's, whose gap is 1.84 eV with the supercell's settings. HSE06 can make a gap this wide too narrow, and both limits too hopeful. In our tests the limits were up to 0.7 eV too hopeful in main-group oxides and nitrides, and the gaps fell shortest in salts, while those of titanates and a tantalate were about right. The chemical potentials are bounded by the crystal's competing phases, calculated in our DFT code with r²SCAN at 0 K. Any lower form of its own formula is ignored. These energies put the crystal 35 meV per atom above its competing phases of other formulas, so it is taken as level with them, which narrows the chemical potentials' range or fixes them.", "p-type limit: −0.42 eV, counted from the valence-band top into the gap, and so inside the band. Only with the Fermi level there would Al on Cu (2+) cost nothing. In a gap this wide, the error in that edge leaves it open whether p-type doping is hindered. This is with chemical potentials, counted from the elements at 0 K, of −0.33 eV for Cu, −2.47 eV for Al, −0.37 eV for B and −0.11 eV for Se, in equilibrium with solid BSe from our own calculations, solid CuAlSe₂ from the Materials Project, solid Cu₃BSe₄ from Alexandria and solid BSe₂ from the Materials Project. The limit depends on how stable solid BSe and solid Cu₃BSe₄ really are, for which only a predicted structure was used.", "In that growth, with the Fermi level at the valence-band top, the formation energies, in the order in which the donors would pin it, are 0.83 eV for Al on Cu (2+), 1.49 eV for B on Cu (2+), 1.93 eV for the Se vacancy (2+), 1.07 eV for interstitial Cu (+), 2.19 eV for Se on B (2+, spin 1/2), 3.35 eV for interstitial Al (3+), 3.37 eV for interstitial B (3+), 1.21 eV for Se on Al (+), 1.58 eV for Se on Cu (+), 1.65 eV for Se on B (+), 3.81 eV for interstitial B (2+, spin 1/2), 3.98 eV for interstitial Al (2+, spin 1/2), 6.08 eV for Al on Se (3+), 2.57 eV for Al on Cu (+, spin 1/2), 2.62 eV for Cu on Se (+), 3.02 eV for B on Cu (+, spin 1/2), 3.10 eV for the Se vacancy (+, spin 1/2), 3.23 eV for interstitial B (+), 4.49 eV for B on Se (+) and 4.78 eV for Al on Se (+). Where a defect costs more at a greater charge, by these energies it never takes that charge with the Fermi level in the gap. For the BSe₄ vacancy (5+) there is only a rough estimate from PBEsol, by which it would pin the Fermi level later. Al on Cu (2+) has 4 Se at 2.41 Å, where Cu had 4 Se at 2.38 Å.", "n-type limit: 1.89 eV, counted from the conduction-band bottom into the gap. With the Fermi level there, the Cu vacancy (−) and Cu on Al (−, spin 1/2) cost nothing. This is with chemical potentials, counted from the elements at 0 K, of −0.21 eV for Cu, −2.34 eV for Al, −0.24 eV for B and −0.23 eV for Se, in equilibrium with solid BSe from our own calculations, solid CuAlSe₂ from the Materials Project and solid Cu₃BSe₄ from Alexandria. The limit depends on how stable solid BSe and solid Cu₃BSe₄ really are, for which only a predicted structure was used.", "In that growth, with the Fermi level at the conduction-band bottom, the formation energies, in the order in which the acceptors would pin it, are −1.89 eV for the Cu vacancy (−), −1.89 eV for Cu on Al (−, spin 1/2), −3.07 eV for Cu on Al (2−), −2.57 eV for the Al vacancy (2−, spin 1/2), −2.37 eV for the B vacancy (2−, spin 1/2), −3.50 eV for the Al vacancy (3−), −3.31 eV for the B vacancy (3−), 1.07 eV for B on Se (3−), 1.28 eV for the Se vacancy (3−, spin 1/2), 1.00 eV for B on Se (2−, spin 1/2), 1.07 eV for the Se vacancy (2−), 2.59 eV for Cu on Se (4−, spin 1/2), 1.95 eV for Cu on Se (3−), 1.47 eV for interstitial Se (2−), 2.17 eV for Cu on Se (2−, spin 1/2), 4.97 eV for Al on Se (4−, spin 1/2), 4.50 eV for Al on Se (3−), 1.77 eV for B on Se (−), 4.26 eV for Al on Se (2−, spin 1/2), 2.25 eV for Cu on Se (−), 2.44 eV for interstitial Se (−, spin 1/2), 2.95 eV for the Se vacancy (−, spin 1/2) and 4.42 eV for Al on Se (−). Where a defect costs more at a greater charge, by these energies it never takes that charge with the Fermi level in the gap. For a lower form of interstitial Se (2−) there is only a rough estimate from PBEsol, by which it would pin the Fermi level later. Around the Cu vacancy (−), its 4 nearest Se (at first 2.44 Å away) move about 0.05 Å inwards.", "Se on Cu (3+), Se on Cu (2+), Se on Al (3+), Se on Al (2+), Se on B (3+), Cu on Se (3+), Cu on Se (2+), Al on Se (5+), Al on Se (2+), Al on Se (4+), B on Se (3+) and B on Se (2+) are left out, since each doesn't hold that charge here, and takes electrons from the valence band or from distant atoms. Whether a defect holds a charge was tested only in PBEsol or r²SCAN, so a state that is left out might be held with the Fermi level between r²SCAN's band edge and HSE06's. The p-type limit lies beyond r²SCAN's own band edge, so such a state could pin the Fermi level sooner. A hole or an electron in a wide orbital that is made of a band's own states is taken to move with that band's edge from r²SCAN to HSE06. The formation energies above include that change, which is 0.63 eV for interstitial B (2+, spin 1/2), 0.63 eV for Se on B (2+, spin 1/2), 1.26 eV for Al on Se (3+), 1.26 eV for B on Se (+) and 0.63 eV for the Se vacancy (−, spin 1/2)."]}, "run_times": {"this_property": ["Our DFT code, r²SCAN single point (8 atoms, 75 k-points): 7 s on 4 vCPUs (AMD EPYC).", "Our DFT code, HSE06 single point with band energies (8 atoms, 75 k-points, bands at 3 k-points): 53 s on 16 vCPUs (AMD EPYC).", "Our DFT code, r²SCAN single point with band energies (8 atoms, 128 k-points, bands at 4 k-points): 8 s on 4 vCPUs (AMD EPYC).", "Our DFT code, r²SCAN DFPT Γ-point phonons, permittivity and Born charges with their ground state (8 atoms, 5×5×5 k-mesh, further k-points of its own for the field's response): 35 s on 16 vCPUs (AMD EPYC).", "pydefect, finite-size charge corrections, 129 runs: 1 to 3 s each on 4 vCPUs, summing to 4.3 min.", "Its runs, timed or not, include those on the perfect crystal, and any on an element, but not those behind its hull of competing phases."]}}